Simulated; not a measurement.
{"formula": "Sr10(PO4)6S", "space_group": "P-3", "property": "pair of antisites", "of": {"defect": "O and S on each other's sites", "ends_as": "another defect, in which an exchanged atom lies far from the site that it was given", "charge": 0}, "method": {"name": "r²SCAN supercell, relaxed in a fixed cell", "program": "dft", "known_error": "It wasn't checked against measurement; in our tests larger cells changed it by up to 0.52 eV, and may change it by more where the two atoms aren't neighbours or leave their sites."}, "notes": ["Two nearby atoms of unlike elements, from among O and S, were exchanged in a supercell of 123 atoms that repeats every 12.2 Å, and all atoms were relaxed in the fixed cell.", "Only the neutral defect was calculated, though in a crystal with a gap a charged one may cost less.", "An element's sites are numbered in the order in which the structure lists them.", "The remaining notes are on the crystal's structure and ground state.", "The gap in r²SCAN is typically 20 to 30% too narrow, by our tests."], "caution": "Some of these results are doubtful; see the notes after them.", "structure": {"cell": {"a": 9.825, "c": 7.216}, "sites": [["Sr", "2d", "1/3", "2/3", 0.0192], ["Sr", "2d", "1/3", "2/3", 0.5212], ["Sr", "6g", 0.0133, 0.2584, 0.7583], ["P", "6g", 0.0299, 0.3993, 0.2527], ["O", "6g", 0.0661, 0.312, 0.4056], ["O", "6g", 0.0999, 0.3813, 0.0694], ["O", "6g", 0.1135, 0.5778, 0.2936], ["O", "6g", 0.1495, 0.6697, 0.7613], ["S", "1a", 0, 0, 0]], "relaxed_in": "r²SCAN", "starting_structure": "a measured one from the Crystallography Open Database"}, "values": {"energy_to_exchange_two_nearby_atoms_eV": 2.92}, "ground_state": {"method": "r²SCAN", "program": "dft", "energy_above_hull_meV_per_atom": 0, "magnetic_order": "none"}, "notes_on_the_results": {"notes": ["The cheapest pair is O2–S (3.40 Å), whose exchange takes 2.92 eV.", "The exchanged S ends 1.2 Å and the exchanged O ends 2.0 Å from the site that it was given, so the energy is that of what the swap turns into, and not of a plain pair of antisites. The distances that shorten by 0.4 Å or more, to under 3.6 Å, are 3 O–Sr from 3.03 to 2.30 Å, 1 O–Sr from 3.25 to 2.58 Å, 1 S–Sr from 3.72 to 3.00 Å, 1 O–Sr from 3.25 to 2.69 Å, 1 O–Sr from 3.57 to 2.76 Å, 4 O–Sr from 3.25 to 2.83 Å and 8 more, which may include new bonds. In all, 1 Sr, 2 O and 1 S move by 0.7 to 2.0 Å.", "The crystal's gap in r²SCAN is 3.89 eV, and the swap leaves 6.0 electrons in it, about 0.4 eV above the valence band.", "A learned potential (PET-OMat) gave DFT its first guesses, and found no other low minimum by pushing the atoms around this pair, leaving aside any in which it goes back. Also relaxed: O1–S (4.05 Å), 0.08 eV higher; O3–S (5.25 Å) from a pushed guess, 0.46 eV higher; O3–S (5.25 Å) from its first guess, 0.54 eV higher; O3–S (5.62 Å), 0.59 eV higher; O4–S (4.52 Å), 0.79 eV higher. The relaxation kept any symmetry that the pair has, which may be all that stops its atoms from going back."]}, "run_times": {"this_property": ["The learned potential PET-OMat, relaxations of a supercell with an antisite pair (123 atoms, 5 defect positions): 3.9 min on 16 vCPUs (AMD EPYC).", "r²SCAN relaxation in a fixed cell, 7 runs (123 atoms, 4 k-points): from 43 s (7 steps) to 93 s (6 steps) on 16 vCPUs (Intel Xeon), summing to 7.8 min.", "r²SCAN single point, 15 runs: from 24 s (41 atoms, 81 k-points) to 6.0 min (123 atoms, 3×3×3 k-mesh) on 16 vCPUs (Intel Xeon), summing to 29 min.", "r²SCAN single point (41 atoms, 12 k-points): 14 s on 4 vCPUs (AMD EPYC).", "Together these used 11 vCPU-hours.", "Its runs, timed or not, include those on the perfect crystal."]}}